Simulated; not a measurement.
{"material": "amorphous SiO₂/largely crystalline HfO₂ with an oxide layer of 50% Na and 50% Tc, at 10.9×10¹⁴ cations/cm²", "family": "thinner and thicker dipole layers between amorphous silica and largely crystalline hafnia", "design": {"dopant": "Na", "codopant": "Tc", "share": 50, "cations": 12}, "added_cations_1e14_per_cm2": {"Na": 5.44, "Tc": 5.44}, "method": "Learned potentials made this structure. NEP89 quenched the two films, and PET-MAD relaxed them, and then, with every mass set to 25 u, melted the middle of the stack at 5000 K, held it at 3200 K for 4.5 ps, cooled it to 1400 K in 9 ps and then to 100 K, and relaxed it. r²SCAN at 500 eV (PAW, Γ point, dipole correction) then relaxed it for up to 12 steps, towards 0.12 eV/Å. Atoms tagged 0 stayed where the potentials put them, and those tagged 2 moved as one body. The undoped stacks' and crystalline oxides' values were calculated beforehand in the DFT code, with the same PAW files. A threshold shift is the vacuum step of a blank, which is the same stack with a layer of HfO₂, less this stack's. In trials with Tc alone, at eight cations a cell, no chain of bonds joined the silica to the hafnia in 8 of 11 cells. The shift of such a cell is that of two separate faces with the oxide between them, and not of a bonded gate stack. The blank's layer has as many cations as this one. What HSE06 adds to the blank is taken from a blank with eight. No cell was tested for whether bonds still join the silica to the hafnia.", "check_against_measurements": "At this dose the method failed its check. With La, Al and Y, mean shifts from the blank were 0.37 V off, where predicting no shift gives 0.29, though the three came out in the measured order. From the stack with no layer, which wasn't the check's zero, they were 0.20 V off. The measured values were interpolated or scaled from other doses, and the other elements and quantities are unchecked at this one. No measured shift was compared for Na. No measured shift was compared for Tc.", "limits": "There is no silicon channel, gate metal or fixed charge, and the layer was put at the interface by hand. The potentials have no explicit long-range electrostatics. PET-MAD's energies favour large dipoles more than r²SCAN's do, so it probably exaggerates differences between layers. The slab's free faces can set its gap. The melt's height is fixed by an assumed volume for each oxide, which the added thickness mostly repeats.", "note": "This is one small glass. Its step scatters from glass to glass by 0.6 to 1.2 V, depending on the layer, so only the mean of many is a prediction. A state's shares are as the DFT code divides it among the atoms, and another division would give other shares.", "zero_of_the_shifts": "The blank only adds HfO₂ to HfO₂, which should shift nothing, yet its vacuum step lies 0.41 ± 0.05 V from that of the stack with no layer, for an unknown cause. So the zero of these shifts is unsure by about that much, and those from the blank were mostly more negative than the measured ones.", "r2SCAN": {"vacuum_step_hafnia_less_silica_eV": 1.004, "slab_gap_eV": 1.215, "highest_filled_state_shares": {"O": 0.96, "Si": 0.0, "Hf": 0.04, "Na": 0.0, "Tc": 0.0}, "lowest_empty_state_shares": {"O": 0.47, "Si": 0.0, "Hf": 0.03, "Na": 0.0, "Tc": 0.5}, "threshold_shift_V": -2.289, "largest_force_left_eV_per_angstrom": 0.302, "dopants": {"Na": {"effective_coordination_number": 4.64, "oxygen_bond_angstrom": 2.393, "share_of_its_oxygens_on_Si": 0.07, "share_of_its_oxygens_on_Hf": 0.52}, "Tc": {"effective_coordination_number": 4.06, "oxygen_bond_angstrom": 1.731, "share_of_its_oxygens_on_Si": 0.0, "share_of_its_oxygens_on_Hf": 0.36}}, "Si_O_Si_bridges": 48, "oxygens_on_one_Si": 0, "O_O_bonds": 0}, "structure_from_the_learned_potentials": {"cell_angstrom": [10.5, 10.5, 32.0], "elements": "O O Si Si Si Si O Si O O O Si O O O O O O O O Si Si Si Si O O O O O O O Si O O O O O O Si O Si O O O Si Si Si Si O O Si Si Si O O O Si O O O O O O Si Si Si O O O O O O Hf O O O Hf O Hf O O Hf Hf O Hf O O O O Hf O Hf Hf O O O O O O O O O O O O O O O O Hf O O Hf Hf O Hf O O O O Hf Hf Hf O Hf Hf Hf Hf O O O O O O Hf O O O O Hf Hf O O Hf O O O O O O Na Tc O O O Tc O O O O O O O Tc Tc O O Na O Tc O Na O Na O Tc O Na O Na", "tags": "010000111110011101010010010000100010011011011011111011111011000100110000112111222221222122211122112221212111111212222112121212211211222112112121111111111111111111111111111111111111", "positions_angstrom": [[1.488, 1.186, 6.848], [3.67, 1.499, 9.765], [5.208, 3.607, 6.192], [2.001, 6.512, 8.413], [0.108, 1.765, 7.543], [2.524, 10.424, 6.622], [0.291, 3.834, 10.969], [8.091, 1.194, 11.661], [3.556, 3.296, 11.668], [3.926, 0.559, 12.211], [7.004, 2.348, 11.986], [10.142, 4.735, 7.842], [2.964, 9.984, 8.141], [8.564, 7.936, 12.577], [4.669, 9.621, 10.168], [7.79, 10.432, 12.623], [0.076, 7.246, 5.049], [5.46, 7.721, 15.298], [6.92, 10.474, 6.061], [5.694, 8.932, 12.617], [5.449, 0.636, 6.395], [6.545, 5.991, 6.334], [4.156, 4.798, 11.446], [3.738, 6.014, 6.057], [5.057, 3.62, 7.809], [6.607, 3.842, 9.87], [7.717, 6.801, 5.578], [5.443, 2.107, 5.715], [2.614, 6.814, 5.224], [1.752, 9.341, 5.69], [2.203, 7.167, 9.878], [5.653, 4.68, 8.872], [9.348, 0.839, 7.033], [1.266, 7.563, 7.417], [7.169, 8.704, 10.61], [9.539, 5.99, 7.022], [3.376, 6.123, 7.642], [3.17, 8.559, 12.017], [9.518, 4.806, 10.632], [9.103, 8.836, 6.163], [4.438, 9.543, 11.774], [0.22, 1.772, 9.197], [10.342, 3.314, 7.062], [9.628, 1.682, 11.755], [6.866, 3.883, 11.465], [9.23, 7.217, 5.978], [3.246, 1.762, 11.298], [7.286, 8.937, 12.219], [4.465, 5.192, 9.893], [9.146, 4.452, 9.095], [0.305, 2.216, 10.77], [4.172, 0.146, 9.02], [2.318, 7.271, 11.487], [8.304, 4.571, 11.671], [9.682, 9.023, 10.425], [9.812, 6.382, 10.681], [9.812, 7.763, 11.497], [7.96, 9.428, 8.258], [1.636, 1.543, 11.447], [7.992, 0.652, 10.132], [6.523, 4.466, 5.766], [3.907, 4.44, 5.629], [3.986, 0.092, 5.875], [8.25, 9.583, 9.797], [1.427, 7.761, 5.8], [8.323, 10.082, 6.831], [5.634, 4.699, 12.171], [3.092, 5.917, 12.002], [5.176, 6.732, 5.867], [1.083, 5.178, 8.453], [6.45, 5.825, 7.984], [5.37, 0.556, 8.014], [7.888, 0.054, 19.233], [6.928, 7.31, 17.606], [7.567, 4.219, 25.129], [4.8, 5.683, 16.965], [7.567, 6.424, 22.733], [9.213, 5.26, 23.3], [7.568, 8.0, 26.508], [0.572, 6.753, 24.927], [4.068, 4.225, 25.139], [5.818, 5.336, 25.412], [4.066, 8.003, 26.514], [9.368, 0.094, 23.222], [5.818, 0.091, 25.421], [0.568, 4.224, 25.138], [9.317, 1.454, 26.901], [5.73, 0.051, 23.261], [2.316, 1.459, 26.908], [4.067, 2.755, 26.532], [5.818, 1.456, 26.898], [0.472, 4.792, 22.509], [9.294, 1.604, 21.816], [6.033, 10.126, 18.526], [2.318, 9.151, 26.945], [2.317, 3.903, 26.951], [5.887, 5.39, 23.273], [4.199, 8.339, 17.765], [9.314, 3.899, 26.95], [0.57, 9.478, 25.128], [4.06, 1.506, 24.945], [0.563, 6.757, 21.913], [2.316, 6.709, 26.892], [7.749, 1.108, 17.415], [7.566, 1.501, 24.943], [5.751, 0.026, 15.694], [4.433, 0.368, 21.024], [8.978, 8.957, 19.039], [7.617, 2.496, 22.286], [5.824, 1.776, 21.707], [7.15, 4.446, 18.399], [4.056, 6.754, 24.928], [0.61, 8.525, 23.006], [0.569, 8.001, 26.513], [5.82, 9.147, 26.94], [2.318, 0.097, 25.426], [7.568, 9.474, 25.122], [3.713, 8.556, 20.594], [2.594, 7.862, 22.737], [4.066, 9.478, 25.129], [3.968, 9.405, 22.537], [0.567, 2.754, 26.533], [7.54, 9.509, 22.871], [9.319, 6.704, 26.88], [0.42, 9.595, 19.365], [9.318, 5.335, 25.412], [2.317, 5.341, 25.417], [4.229, 4.662, 22.427], [6.296, 8.018, 22.453], [5.821, 3.901, 26.951], [2.196, 10.292, 18.716], [2.376, 10.308, 23.288], [5.816, 6.707, 26.879], [0.569, 1.506, 24.946], [7.567, 2.752, 26.529], [2.319, 4.844, 23.272], [7.646, 5.541, 20.879], [9.316, 9.144, 26.938], [0.749, 9.381, 21.287], [2.243, 7.127, 20.763], [9.319, 0.091, 25.421], [3.448, 5.58, 20.852], [7.566, 6.748, 24.925], [4.064, 10.026, 19.211], [1.137, 7.101, 15.488], [0.847, 7.737, 12.113], [0.038, 9.988, 17.106], [4.38, 1.268, 17.77], [0.837, 4.802, 20.365], [9.701, 0.814, 19.972], [2.056, 8.434, 17.034], [0.544, 5.484, 15.464], [8.958, 8.026, 22.88], [8.932, 3.369, 20.144], [10.161, 5.249, 14.04], [1.692, 3.604, 19.353], [10.021, 5.222, 16.85], [0.254, 2.829, 22.227], [2.562, 2.492, 20.288], [0.585, 2.745, 18.399], [1.862, 4.392, 15.48], [5.984, 2.667, 16.246], [10.041, 10.098, 14.314], [0.31, 0.366, 15.628], [5.957, 1.11, 16.954], [1.98, 0.282, 15.235], [6.739, 2.082, 19.765], [3.86, 3.669, 16.427], [2.736, 4.384, 18.268], [7.294, 3.93, 20.005], [7.43, 0.056, 21.205], [9.085, 6.754, 18.594], [5.693, 3.897, 20.914], [1.465, 10.011, 12.94], [1.188, 7.712, 19.135], [5.371, 7.281, 16.923], [10.279, 1.983, 15.711], [9.031, 3.113, 17.303], [4.32, 2.727, 22.57], [2.249, 1.984, 22.885]]}, "structure_after_r2SCAN": {"cell_angstrom": [10.5, 10.5, 32.0], "elements": "O O Si Si Si Si O Si O O O Si O O O O O O O O Si Si Si Si O O O O O O O Si O O O O O O Si O Si O O O Si Si Si Si O O Si Si Si O O O Si O O O O O O Si Si Si O O O O O O Hf O O O Hf O Hf O O Hf Hf O Hf O O O O Hf O Hf Hf O O O O O O O O O O O O O O O O Hf O O Hf Hf O Hf O O O O Hf Hf Hf O Hf Hf Hf Hf O O O O O O Hf O O O O Hf Hf O O Hf O O O O O O Na Tc O O O Tc O O O O O O O Tc Tc O O Na O Tc O Na O Na O Tc O Na O Na", "tags": "010000111110011101010010010000100010011011011011111011111011000100110000112111222221222122211122112221212111111212222112121212211211222112112121111111111111111111111111111111111111", "positions_angstrom": [[1.488, 1.186, 6.848], [3.676, 1.491, 9.769], [5.208, 3.607, 6.192], [2.001, 6.512, 8.413], [0.108, 1.765, 7.543], [2.524, 10.424, 6.622], [0.314, 3.853, 10.945], [8.098, 1.216, 11.656], [3.588, 3.285, 11.662], [3.962, 0.549, 12.196], [7.011, 2.37, 11.977], [10.142, 4.735, 7.842], [2.964, 9.984, 8.141], [8.63, 7.971, 12.578], [4.7, 9.616, 10.15], [7.832, 10.456, 12.624], [0.076, 7.246, 5.049], [6.822, 8.838, 15.474], [6.92, 10.474, 6.061], [5.731, 8.947, 12.631], [5.449, 0.636, 6.395], [6.545, 5.991, 6.334], [4.161, 4.791, 11.443], [3.738, 6.014, 6.057], [5.057, 3.62, 7.809], [6.621, 3.862, 9.867], [7.717, 6.801, 5.578], [5.443, 2.107, 5.715], [2.614, 6.814, 5.224], [1.752, 9.341, 5.69], [2.235, 7.175, 9.856], [5.653, 4.68, 8.872], [9.348, 0.839, 7.033], [1.266, 7.563, 7.417], [7.191, 8.711, 10.643], [9.539, 5.99, 7.022], [3.376, 6.123, 7.642], [3.254, 8.525, 12.001], [9.541, 4.827, 10.638], [9.103, 8.836, 6.163], [4.488, 9.544, 11.76], [0.224, 1.78, 9.185], [10.342, 3.314, 7.062], [9.619, 1.729, 11.711], [6.879, 3.903, 11.466], [9.23, 7.217, 5.978], [3.253, 1.749, 11.312], [7.331, 8.959, 12.258], [4.461, 5.181, 9.883], [9.149, 4.479, 9.098], [0.325, 2.231, 10.763], [4.172, 0.146, 9.02], [2.355, 7.286, 11.462], [8.319, 4.597, 11.67], [9.69, 9.032, 10.378], [9.844, 6.402, 10.68], [9.852, 7.801, 11.472], [7.96, 9.428, 8.258], [1.647, 1.561, 11.427], [7.967, 0.657, 10.13], [6.523, 4.466, 5.766], [3.907, 4.44, 5.629], [3.986, 0.092, 5.875], [8.244, 9.592, 9.802], [1.427, 7.761, 5.8], [8.323, 10.082, 6.831], [5.645, 4.727, 12.156], [3.087, 5.91, 11.976], [5.176, 6.732, 5.867], [1.083, 5.178, 8.453], [6.45, 5.825, 7.984], [5.37, 0.556, 8.014], [8.47, 0.832, 18.977], [7.354, 7.985, 18.059], [8.113, 5.034, 24.867], [5.529, 6.646, 16.448], [8.125, 7.224, 22.493], [9.78, 6.074, 23.049], [8.114, 8.815, 26.246], [1.118, 7.568, 24.665], [4.614, 5.039, 24.877], [6.364, 6.15, 25.15], [4.612, 8.818, 26.252], [9.932, 0.913, 22.936], [6.364, 0.906, 25.159], [1.114, 5.038, 24.876], [9.863, 2.269, 26.639], [6.281, 0.856, 22.984], [2.863, 2.274, 26.646], [4.613, 3.57, 26.27], [6.364, 2.271, 26.636], [1.018, 5.613, 22.25], [9.844, 2.446, 21.531], [6.618, 10.907, 18.229], [2.864, 9.966, 26.683], [2.864, 4.718, 26.689], [6.433, 6.206, 22.995], [4.791, 9.135, 17.497], [9.86, 4.714, 26.688], [1.116, 10.292, 24.866], [4.606, 2.32, 24.683], [1.129, 7.567, 21.658], [2.862, 7.523, 26.63], [8.36, 1.872, 17.158], [8.112, 2.316, 24.681], [6.329, 1.049, 15.41], [4.984, 1.226, 20.733], [9.571, 9.757, 18.764], [8.162, 3.376, 21.96], [6.367, 2.615, 21.42], [7.74, 5.282, 18.173], [4.602, 7.568, 24.666], [1.125, 9.351, 22.77], [1.116, 8.816, 26.251], [6.366, 9.962, 26.678], [2.864, 0.912, 25.164], [8.114, 10.289, 24.86], [4.283, 9.402, 20.345], [3.143, 8.727, 22.504], [4.612, 10.293, 24.866], [4.473, 10.301, 22.288], [1.113, 3.569, 26.271], [8.104, 10.327, 22.612], [9.865, 7.519, 26.618], [1.002, 10.434, 19.106], [9.864, 6.15, 25.15], [2.863, 6.156, 25.155], [4.761, 5.487, 22.164], [6.939, 8.818, 22.113], [6.367, 4.716, 26.689], [2.787, 11.045, 18.414], [2.905, 11.2, 23.018], [6.362, 7.522, 26.617], [1.115, 2.321, 24.684], [8.114, 3.567, 26.267], [2.865, 5.631, 23.017], [8.305, 6.311, 20.643], [9.862, 9.959, 26.676], [1.346, 10.149, 21.011], [2.803, 8.012, 20.536], [9.865, 0.906, 25.159], [3.914, 6.4, 20.604], [8.112, 7.562, 24.662], [4.645, 10.854, 18.949], [1.781, 7.762, 14.989], [0.899, 7.822, 12.038], [0.546, 11.08, 16.949], [4.961, 2.095, 17.568], [1.23, 5.592, 20.06], [10.286, 1.605, 19.713], [2.651, 8.806, 16.894], [1.201, 6.118, 15.119], [9.539, 8.839, 22.65], [9.486, 4.078, 19.816], [10.762, 5.742, 13.76], [2.226, 4.595, 18.978], [10.73, 5.978, 16.532], [0.811, 3.65, 21.947], [3.241, 3.544, 19.815], [1.21, 3.648, 18.004], [2.529, 5.052, 15.176], [6.634, 3.608, 16.194], [10.198, 10.655, 14.327], [0.594, 1.203, 15.34], [6.557, 1.998, 16.768], [2.206, 1.058, 14.771], [7.244, 2.884, 19.465], [4.543, 4.588, 16.437], [3.127, 5.585, 17.92], [7.87, 4.731, 19.764], [8.006, 0.897, 20.946], [9.883, 7.523, 18.904], [6.246, 4.761, 20.611], [1.653, 9.69, 13.378], [1.681, 8.492, 18.893], [6.153, 8.169, 16.88], [10.543, 2.813, 15.241], [9.532, 3.934, 17.08], [4.849, 3.56, 22.274], [2.778, 2.923, 22.848]]}, "run_times": ["melt and quench of 2 cells with the learned potential PET-MAD, 64 runs (180 atoms): 3,535 to 6,091 s each on 4 vCPUs (AMD EPYC).", "r²SCAN relaxation, 128 runs (180 atoms): 208 to 1,401 s each on 16 vCPUs (AMD EPYC, Intel Xeon).", "HSE06 single point (180 atoms): 2,008 s on 16 vCPUs (AMD EPYC)."]}